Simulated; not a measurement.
{"series": "dissociative adsorption, as the crystal changes (reaction: SiH₂Cl₂(g) → SiHCl₂* + H*; face: (111)-2×2 with adatoms; cover of the other sites: none; site: an adatom and the nearest rest atom)", "what_changes": "the crystal", "about": "These values are gathered from the members' own records, and the series may have further members that aren't given here. A pair of members is compared in the methods that have both. The methods disagree on it if two put it in opposite orders, each by more than any stated margin, and it's otherwise too close to tell if one is within that margin. Signs are counted likewise. A percentage is null where the mean size is within the margin. Agreement between methods doesn't show that they're right.", "quantities": [{"quantity": "the barrier from the lowest earlier minimum on the surface to the saddle, in eV", "methods_and_checks": ["Plane-wave PAW DFT on slabs in the DFT code, with no zero-point terms. A learned potential proposed the structures, r²SCAN+rVV10 converged them, and any other method is a single point on those. This sort of step missed our check against measurements. Against 3 measured activation energies of hydrides' and HCl's sticking on Si(001) and Ge(001), with zero-point terms added and the lowest of our mechanisms for each, r²SCAN+rVV10 was off by 0.33 eV on average (98% of their mean size), and too low in each. On the same structures the error was 0.26 eV (77%) in HSE06-D3(BJ), 0.21 eV (62%) in rev-vdW-DF2, 0.19 eV (57%) in RPBE. An apparent activation energy of sticking is only a rough measure of the saddle's energy from the gas. RPBE has no dispersion term, so can put a state that dispersion binds, as it does a large adsorbed molecule, far too high. The methods' agreement is therefore also counted without it."], "members": [{"member": "Ge, at an adatom and the nearest rest atom (bare Ge and bare Ge)", "r²SCAN+rVV10": 0.62, "HSE06-D3(BJ)": 0.64, "rev-vdW-DF2": 0.67, "RPBE": 0.8}, {"member": "Si, at an adatom and the nearest rest atom (bare Si and bare Si)", "note": "Its reaction energy is for the product in which SiHCl₂ goes to the Si rest atom and H to the Si adatom, and its other values are for a path on which SiHCl₂ goes to the Si adatom and H to the Si rest atom.", "r²SCAN+rVV10": 0.65, "HSE06-D3(BJ)": 0.64, "rev-vdW-DF2": 0.6, "RPBE": 0.65}], "agreement": {"margin": 0.03, "all methods but RPBE": {"on_each_member's_sign": {"agree": 2, "disagree": 0}, "on_each_pair's_order": {"agree": 0, "disagree": 0, "too_close_to_tell": 1}}, "all methods": {"on_each_member's_sign": {"agree": 2, "disagree": 0}, "on_each_pair's_order": {"agree": 0, "disagree": 0, "too_close_to_tell": 1}}, "HSE06-D3(BJ) against r²SCAN+rVV10": {"on_each_member's_sign": {"agree": 2, "disagree": 0}, "on_each_pair's_order": {"agree": 0, "disagree": 0, "too_close_to_tell": 1}, "mean_difference": 0.005, "mean_absolute_difference_as_percent_of_the_mean_size": 2.4, "mean_absolute_difference_in_changes_between_members_as_percent_of_their_mean_size": 100.0}, "rev-vdW-DF2 against r²SCAN+rVV10": {"on_each_member's_sign": {"agree": 2, "disagree": 0}, "on_each_pair's_order": {"agree": 0, "disagree": 0, "too_close_to_tell": 1}, "mean_difference": 0.0, "mean_absolute_difference_as_percent_of_the_mean_size": 7.9, "mean_absolute_difference_in_changes_between_members_as_percent_of_their_mean_size": 333.3}, "RPBE against r²SCAN+rVV10": {"on_each_member's_sign": {"agree": 2, "disagree": 0}, "on_each_pair's_order": {"agree": 0, "disagree": 0, "too_close_to_tell": 1}, "mean_difference": 0.09, "mean_absolute_difference_as_percent_of_the_mean_size": 14.2, "mean_absolute_difference_in_changes_between_members_as_percent_of_their_mean_size": 600.0}}}, {"quantity": "the largest rise on the whole way from the reactants to the products, any desorption included, in eV", "methods_and_checks": ["Plane-wave PAW DFT on slabs in the DFT code, with no zero-point terms. A learned potential proposed the structures, r²SCAN+rVV10 converged them, and any other method is a single point on those. This sort of step missed our check against measurements. Against 3 measured activation energies of hydrides' and HCl's sticking on Si(001) and Ge(001), with zero-point terms added and the lowest of our mechanisms for each, r²SCAN+rVV10 was off by 0.33 eV on average (98% of their mean size), and too low in each. On the same structures the error was 0.26 eV (77%) in HSE06-D3(BJ), 0.21 eV (62%) in rev-vdW-DF2, 0.19 eV (57%) in RPBE. An apparent activation energy of sticking is only a rough measure of the saddle's energy from the gas. RPBE has no dispersion term, so can put a state that dispersion binds, as it does a large adsorbed molecule, far too high. The methods' agreement is therefore also counted without it."], "members": [{"member": "Ge, at an adatom and the nearest rest atom (bare Ge and bare Ge)", "r²SCAN+rVV10": 0.62, "HSE06-D3(BJ)": 0.64, "rev-vdW-DF2": 0.67, "RPBE": 1.0}, {"member": "Si, at an adatom and the nearest rest atom (bare Si and bare Si)", "note": "Its reaction energy is for the product in which SiHCl₂ goes to the Si rest atom and H to the Si adatom, and its other values are for a path on which SiHCl₂ goes to the Si adatom and H to the Si rest atom.", "r²SCAN+rVV10": 0.65, "HSE06-D3(BJ)": 0.64, "rev-vdW-DF2": 0.6, "RPBE": 0.84}], "agreement": {"margin": 0.03, "all methods but RPBE": {"on_each_member's_sign": {"agree": 2, "disagree": 0}, "on_each_pair's_order": {"agree": 0, "disagree": 0, "too_close_to_tell": 1}}, "all methods": {"on_each_member's_sign": {"agree": 2, "disagree": 0}, "on_each_pair's_order": {"agree": 0, "disagree": 0, "too_close_to_tell": 1}}, "HSE06-D3(BJ) against r²SCAN+rVV10": {"on_each_member's_sign": {"agree": 2, "disagree": 0}, "on_each_pair's_order": {"agree": 0, "disagree": 0, "too_close_to_tell": 1}, "mean_difference": 0.005, "mean_absolute_difference_as_percent_of_the_mean_size": 2.4, "mean_absolute_difference_in_changes_between_members_as_percent_of_their_mean_size": 100.0}, "rev-vdW-DF2 against r²SCAN+rVV10": {"on_each_member's_sign": {"agree": 2, "disagree": 0}, "on_each_pair's_order": {"agree": 0, "disagree": 0, "too_close_to_tell": 1}, "mean_difference": 0.0, "mean_absolute_difference_as_percent_of_the_mean_size": 7.9, "mean_absolute_difference_in_changes_between_members_as_percent_of_their_mean_size": 333.3}, "RPBE against r²SCAN+rVV10": {"on_each_member's_sign": {"agree": 2, "disagree": 0}, "on_each_pair's_order": {"agree": 0, "disagree": 0, "too_close_to_tell": 1}, "mean_difference": 0.285, "mean_absolute_difference_as_percent_of_the_mean_size": 44.9, "mean_absolute_difference_in_changes_between_members_as_percent_of_their_mean_size": 633.3}}}, {"quantity": "the saddle's energy from the gas, in eV", "methods_and_checks": ["Plane-wave PAW DFT on slabs in the DFT code, with no zero-point terms. A learned potential proposed the structures, r²SCAN+rVV10 converged them, and any other method is a single point on those. This sort of step missed our check against measurements. Against 3 measured activation energies of hydrides' and HCl's sticking on Si(001) and Ge(001), with zero-point terms added and the lowest of our mechanisms for each, r²SCAN+rVV10 was off by 0.33 eV on average (98% of their mean size), and too low in each. On the same structures the error was 0.26 eV (77%) in HSE06-D3(BJ), 0.21 eV (62%) in rev-vdW-DF2, 0.19 eV (57%) in RPBE. An apparent activation energy of sticking is only a rough measure of the saddle's energy from the gas. RPBE has no dispersion term, so can put a state that dispersion binds, as it does a large adsorbed molecule, far too high. The methods' agreement is therefore also counted without it."], "members": [{"member": "Ge, at an adatom and the nearest rest atom (bare Ge and bare Ge)", "r²SCAN+rVV10": 0.24, "HSE06-D3(BJ)": 0.07, "rev-vdW-DF2": 0.3, "RPBE": 1.0}, {"member": "Si, at an adatom and the nearest rest atom (bare Si and bare Si)", "note": "Its reaction energy is for the product in which SiHCl₂ goes to the Si rest atom and H to the Si adatom, and its other values are for a path on which SiHCl₂ goes to the Si adatom and H to the Si rest atom.", "r²SCAN+rVV10": 0.27, "HSE06-D3(BJ)": 0.1, "rev-vdW-DF2": 0.21, "RPBE": 0.84}], "agreement": {"margin": 0.03, "all methods but RPBE": {"on_each_member's_sign": {"agree": 2, "disagree": 0}, "on_each_pair's_order": {"agree": 0, "disagree": 0, "too_close_to_tell": 1}}, "all methods": {"on_each_member's_sign": {"agree": 2, "disagree": 0}, "on_each_pair's_order": {"agree": 0, "disagree": 0, "too_close_to_tell": 1}}, "HSE06-D3(BJ) against r²SCAN+rVV10": {"on_each_member's_sign": {"agree": 2, "disagree": 0}, "on_each_pair's_order": {"agree": 0, "disagree": 0, "too_close_to_tell": 1}, "mean_difference": -0.17, "mean_absolute_difference_as_percent_of_the_mean_size": 66.7, "mean_absolute_difference_in_changes_between_members_as_percent_of_their_mean_size": 0.0}, "rev-vdW-DF2 against r²SCAN+rVV10": {"on_each_member's_sign": {"agree": 2, "disagree": 0}, "on_each_pair's_order": {"agree": 0, "disagree": 0, "too_close_to_tell": 1}, "mean_difference": 0.0, "mean_absolute_difference_as_percent_of_the_mean_size": 23.5, "mean_absolute_difference_in_changes_between_members_as_percent_of_their_mean_size": 400.0}, "RPBE against r²SCAN+rVV10": {"on_each_member's_sign": {"agree": 2, "disagree": 0}, "on_each_pair's_order": {"agree": 0, "disagree": 0, "too_close_to_tell": 1}, "mean_difference": 0.665, "mean_absolute_difference_as_percent_of_the_mean_size": 260.8, "mean_absolute_difference_in_changes_between_members_as_percent_of_their_mean_size": 633.3}}}, {"quantity": "the adsorption energy, in eV", "methods_and_checks": ["Plane-wave PAW DFT on slabs in the DFT code, with no zero-point terms. A learned potential proposed the structures, r²SCAN+rVV10 converged them, and any other method is a single point on those. This sort of step missed our check against measurements. Against 3 measured activation energies of hydrides' and HCl's sticking on Si(001) and Ge(001), with zero-point terms added and the lowest of our mechanisms for each, r²SCAN+rVV10 was off by 0.33 eV on average (98% of their mean size), and too low in each. On the same structures the error was 0.26 eV (77%) in HSE06-D3(BJ), 0.21 eV (62%) in rev-vdW-DF2, 0.19 eV (57%) in RPBE. An apparent activation energy of sticking is only a rough measure of the saddle's energy from the gas. RPBE has no dispersion term, so can put a state that dispersion binds, as it does a large adsorbed molecule, far too high. The methods' agreement is therefore also counted without it."], "members": [{"member": "Ge, at an adatom and the nearest rest atom (bare Ge and bare Ge)", "r²SCAN+rVV10": -0.38, "HSE06-D3(BJ)": -0.56, "rev-vdW-DF2": -0.37, "RPBE": 0.19}, {"member": "Si, at an adatom and the nearest rest atom (bare Si and bare Si)", "note": "Its reaction energy is for the product in which SiHCl₂ goes to the Si rest atom and H to the Si adatom, and its other values are for a path on which SiHCl₂ goes to the Si adatom and H to the Si rest atom.", "r²SCAN+rVV10": -0.38, "HSE06-D3(BJ)": -0.53, "rev-vdW-DF2": -0.39, "RPBE": 0.18}], "agreement": {"margin": 0.03, "all methods but RPBE": {"on_each_member's_sign": {"agree": 2, "disagree": 0}, "on_each_pair's_order": {"agree": 0, "disagree": 0, "too_close_to_tell": 1}}, "all methods": {"on_each_member's_sign": {"agree": 0, "disagree": 2}, "on_each_pair's_order": {"agree": 0, "disagree": 0, "too_close_to_tell": 1}}, "HSE06-D3(BJ) against r²SCAN+rVV10": {"on_each_member's_sign": {"agree": 2, "disagree": 0}, "on_each_pair's_order": {"agree": 0, "disagree": 0, "too_close_to_tell": 1}, "mean_difference": -0.165, "mean_absolute_difference_as_percent_of_the_mean_size": 43.4, "mean_absolute_difference_in_changes_between_members_as_percent_of_their_mean_size": null}, "rev-vdW-DF2 against r²SCAN+rVV10": {"on_each_member's_sign": {"agree": 2, "disagree": 0}, "on_each_pair's_order": {"agree": 0, "disagree": 0, "too_close_to_tell": 1}, "mean_difference": 0.0, "mean_absolute_difference_as_percent_of_the_mean_size": 2.6, "mean_absolute_difference_in_changes_between_members_as_percent_of_their_mean_size": null}, "RPBE against r²SCAN+rVV10": {"on_each_member's_sign": {"agree": 0, "disagree": 2}, "on_each_pair's_order": {"agree": 0, "disagree": 0, "too_close_to_tell": 1}, "mean_difference": 0.565, "mean_absolute_difference_as_percent_of_the_mean_size": 148.7, "mean_absolute_difference_in_changes_between_members_as_percent_of_their_mean_size": null}}}, {"quantity": "the reaction energy, in eV", "methods_and_checks": ["Plane-wave PAW DFT on slabs in the DFT code, with no zero-point terms. A learned potential proposed the structures, r²SCAN+rVV10 converged them, and any other method is a single point on those. This sort of step missed our check against measurements. Against 3 measured activation energies of hydrides' and HCl's sticking on Si(001) and Ge(001), with zero-point terms added and the lowest of our mechanisms for each, r²SCAN+rVV10 was off by 0.33 eV on average (98% of their mean size), and too low in each. On the same structures the error was 0.26 eV (77%) in HSE06-D3(BJ), 0.21 eV (62%) in rev-vdW-DF2, 0.19 eV (57%) in RPBE. An apparent activation energy of sticking is only a rough measure of the saddle's energy from the gas. RPBE has no dispersion term, so can put a state that dispersion binds, as it does a large adsorbed molecule, far too high. The methods' agreement is therefore also counted without it."], "members": [{"member": "Ge, at an adatom and the nearest rest atom (bare Ge and bare Ge)", "r²SCAN+rVV10": -1.07, "HSE06-D3(BJ)": -1.34, "rev-vdW-DF2": -0.74, "RPBE": -0.16}, {"member": "Si, at an adatom and the nearest rest atom (bare Si and bare Si)", "note": "In RPBE another of its products lies lower. Its reaction energy is for the product in which SiHCl₂ goes to the Si rest atom and H to the Si adatom, and its other values are for a path on which SiHCl₂ goes to the Si adatom and H to the Si rest atom.", "r²SCAN+rVV10": -2.07, "HSE06-D3(BJ)": -2.37, "rev-vdW-DF2": -1.88, "RPBE": -1.24}], "agreement": {"margin": 0.03, "all methods but RPBE": {"on_each_member's_sign": {"agree": 2, "disagree": 0}, "on_each_pair's_order": {"agree": 1, "disagree": 0}}, "all methods": {"on_each_member's_sign": {"agree": 2, "disagree": 0}, "on_each_pair's_order": {"agree": 1, "disagree": 0}}, "HSE06-D3(BJ) against r²SCAN+rVV10": {"on_each_member's_sign": {"agree": 2, "disagree": 0}, "on_each_pair's_order": {"agree": 1, "disagree": 0}, "mean_difference": -0.285, "mean_absolute_difference_as_percent_of_the_mean_size": 18.2, "mean_absolute_difference_in_changes_between_members_as_percent_of_their_mean_size": 3.0}, "rev-vdW-DF2 against r²SCAN+rVV10": {"on_each_member's_sign": {"agree": 2, "disagree": 0}, "on_each_pair's_order": {"agree": 1, "disagree": 0}, "mean_difference": 0.26, "mean_absolute_difference_as_percent_of_the_mean_size": 16.6, "mean_absolute_difference_in_changes_between_members_as_percent_of_their_mean_size": 14.0}, "RPBE against r²SCAN+rVV10": {"on_each_member's_sign": {"agree": 2, "disagree": 0}, "on_each_pair's_order": {"agree": 1, "disagree": 0}, "mean_difference": 0.87, "mean_absolute_difference_as_percent_of_the_mean_size": 55.4, "mean_absolute_difference_in_changes_between_members_as_percent_of_their_mean_size": 8.0}}}]}